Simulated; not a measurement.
{"formula": "AgRhCl4", "space_group": "C2/m", "property": "effective masses", "method": {"name": "r²SCAN+rVV10 without spin–orbit coupling or phonons, as the bare bands' conductivity masses, averaged over each edge's carriers at 300 K", "program": "The DFT code and BoltzTraP2 26.3.1", "known_error": "We have no test on the edges of a gap that may lie between d levels, whose masses depend strongly on the functional."}, "notes": ["The layers lie in the bc plane.", "A carrier's mass is the harmonic mean over directions.", "The distance to the next band is the least at one k-point, among the states within 0.1 eV of the edge.", "Values are capped at 50 mₑ. A heavier mass is only rough, and the interpolation's noise can make it far too light.", "Coordinates of k are in the reciprocal axes of the conventional cell.", "The remaining notes are on the crystal's structure and ground state.", "r²SCAN+rVV10 puts Cu's and Ag's filled d levels too high, so such a compound's gap is typically 1 to 2 eV too narrow, and can close."], "caution": "Some of these results are doubtful; see the notes after them.", "structure": {"cell": {"a": 10.988, "b": 3.526, "c": 6.916, "beta": 103.11}, "sites": [["Ag", "2a", 0, 0, 0], ["Rh", "2d", 0, 0.5, 0.5], ["Cl", "4i", 0.1197, 0, 0.4138], ["Cl", "4i", 0.3739, 0, 0.1759]], "relaxed_in": "r²SCAN+rVV10", "starting_structure": "a calculated one from the Alexandria database"}, "values": {"electron_mass_mₑ": 1.7, "electron_masses_by_direction_mₑ": {"along b": 0.69, "along a": 3.5, "normal to the ab plane": "over 50"}, "electron_mass_within_layers_mₑ": 1.4, "electron_density_of_states_mass_mₑ": 6.3, "effective_density_of_conduction_states_at_300_K_per_cm3": 4e+20, "conduction_bottom_at": "near k = (1.01, 0.27, −0.07)", "distance_to_the_next_conduction_band_eV": 0.43, "hole_mass_mₑ": 1.6, "hole_masses_by_direction_mₑ": {"along b": 1.0, "at 2° from c": 1.3, "at 2° from the normal to the bc plane": 12}, "hole_mass_within_layers_mₑ": 1.1, "hole_density_of_states_mass_mₑ": 2.6, "effective_density_of_valence_states_at_300_K_per_cm3": 1.1e+20, "valence_top_at": "zone-boundary point k = (1, 0, 0)", "distance_to_the_next_valence_band_eV": 0.66}, "ground_state": {"method": "r²SCAN+rVV10", "program": "dft", "energy_above_hull_meV_per_atom": 41, "magnetic_order": "none"}, "notes_on_the_results": {"notes": ["Electrons, whose edge lies at a point near k = (1.01, 0.27, −0.07): 0.69 mₑ along b, 3.47 along a and 110 normal to the ab plane, with a harmonic mean of 1.72. Within the layers the mass runs from 0.69 mₑ along b to 41.6 along c, with a harmonic mean of 1.36. Their density-of-states mass, with all bands and valleys, is 6.29 mₑ. At the edge's own wavevector, the next band lies 0.80 eV higher. Among the states within 0.1 eV of the edge, that vertical distance falls to about 0.43 eV.", "The gap of these bands, 0.73 eV, is well under HSE06's with spin–orbit coupling, 1.91, but HSE06 can overstate the gaps of such compounds, so either may be the nearer."]}, "run_times": {"this_property": ["r²SCAN+rVV10 single point with band energies, 2 runs (6 atoms, 200 k-points): 5 s (bands at 1 k-point) and 17 s (bands at 121 k-points) on 4 vCPUs.", "r²SCAN+rVV10 single point with band energies, 4 runs (6 atoms, 200 k-points): from 7 s (bands at 253 k-points) to 15 s (bands at 320 k-points) on 16 vCPUs (Intel Xeon), summing to 45 s.", "BoltzTraP2, band interpolation and Boltzmann transport (6 atoms, 3 bands, 627 irreducible k-points): 11 s on 4 vCPUs (AMD EPYC).", "Together these used 14 vCPU-minutes."]}}